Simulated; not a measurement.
{"material": "amorphous SiO₂/largely crystalline HfO₂ with an oxide layer of 75% Sr and 25% Ho", "family": "dipole layers between amorphous silica and largely crystalline hafnia", "design": {"dopant": "Sr", "codopant": "Ho", "share": 25}, "added_cations_1e14_per_cm2": {"Ho": 1.81, "Sr": 5.44}, "method": "Learned potentials made this structure. NEP89 quenched the two films, and PET-MAD relaxed them, and then, with every mass set to 25 u, melted the middle of the stack at 5000 K, held it at 3200 K for 4.5 ps, cooled it to 1400 K in 9 ps and then to 100 K, and relaxed it. r²SCAN in our DFT code at 500 eV (PAW, Γ point, dipole correction) then relaxed it for up to 12 steps, towards 0.12 eV/Å. Atoms tagged 0 stayed where the potentials put them, and those tagged 2 moved as one body. The undoped stacks' and crystalline oxides' values were calculated beforehand in our DFT code, with the same PAW files. A threshold shift is the vacuum step of a blank, which is the same stack with a layer of HfO₂, less this stack's. The learned potential is poor for open 4f shells, so it melted Y in place of Ho, and only the DFT relaxation tells the two apart. There Ho is trivalent, with its 4f electrons held in the core, so their levels are left out of the gap.", "check_against_measurements": "This method missed its check: for six elements, differences between mean shifts were 0.32 V off, where 0.25 was allowed and predicting no change gives 0.44. That supports a large change's direction, and not its size. The other quantities are unchecked. No measured shift was compared for Ho. Measured with Sr alone, in other stacks: the most negative of five caps of unknown dose (Kirsch et al., Applied Physics Letters, 2008), whose shifts were 0.25 to 0.6 V in size (Sivasubramani et al., VLSI Symposium 2007).", "limits": "There is no silicon channel, gate metal or fixed charge, and the layer was put at the interface by hand. The potentials have no explicit long-range electrostatics. PET-MAD's energies favour large dipoles more than r²SCAN's do, so it probably exaggerates differences between layers. The slab's free faces can set its gap. The melt's height is fixed by an assumed volume for each oxide, which the added thickness mostly repeats.", "note": "This is one small glass. Its step scatters from glass to glass by 0.6 to 1.2 V, depending on the layer, so only the mean of many is a prediction. A state's shares are as our DFT code divides it among the atoms, and another division would give other shares.", "caution": "Some of these results are doubtful; see the notes after them.", "zero_of_the_shifts": "The blank only adds HfO₂ to HfO₂, which should shift nothing, yet its vacuum step lies 0.26 ± 0.05 V from that of the stack with no layer, for an unknown cause. So the zero of these shifts is unsure by about that much, and those from the blank were mostly more negative than the measured ones.", "threshold_shift_of_all_cells_V": {"mean": -0.954, "standard_error": 0.081, "cells": 128, "mean_from_the_stack_with_no_layer": -0.689}, "r2SCAN": {"vacuum_step_hafnia_less_silica_eV": 0.589, "slab_gap_eV": 3.552, "highest_filled_state_shares": {"Si": 0.0, "O": 0.95, "Hf": 0.04, "Sr": 0.0, "Ho": 0.0}, "lowest_empty_state_shares": {"Si": 0.22, "O": 0.72, "Hf": 0.01, "Sr": 0.05, "Ho": 0.01}, "threshold_shift_V": -2.367, "largest_force_left_eV_per_angstrom": 0.096, "dopants": {"Ho": {"effective_coordination_number": 5.96, "oxygen_bond_angstrom": 2.276, "share_of_its_oxygens_on_Si": 0.36, "share_of_its_oxygens_on_Hf": 0.73}, "Sr": {"effective_coordination_number": 5.63, "oxygen_bond_angstrom": 2.557, "share_of_its_oxygens_on_Si": 0.33, "share_of_its_oxygens_on_Hf": 0.79}}, "Si_O_Si_bridges": 44, "oxygens_on_one_Si": 8, "O_O_bonds": 0}, "structure_from_the_learned_potentials": {"cell_angstrom": [10.5, 10.5, 29.0], "elements": "Si O O Si O O O O O O O O O O Si O O O O Si O Si O Si O O O Si O O Si O Si Si O O O O O Si O O Si Si Si Si Si O O O O O O Si Si O O O Si Si Si Si O O O O O O Si Si O O O O O Hf O O Hf Hf O O O Hf Hf O Hf O Hf O O Hf O O O O O O O O O O Hf Hf O Hf O Hf Hf Hf O O Hf O O O O O O O O Hf O O O O O O Hf O O Hf O Hf Hf O Hf O Hf Hf Hf O O O Sr Sr O O Sr Sr Sr O O O Sr O Ho Ho O O O", "tags": "01100000110010110111111101010010011001101110101111100110110000110000011012222112121222122211122222122121112111112111221112112121122211112221212211111111111111111", "positions_angstrom": [[5.218, 5.362, 7.91], [0.197, 6.436, 11.831], [8.748, 3.638, 9.296], [4.324, 3.213, 6.021], [1.137, 1.319, 5.837], [6.629, 0.207, 6.04], [0.399, 10.289, 7.991], [4.559, 6.758, 7.351], [3.332, 2.324, 12.872], [1.069, 0.888, 12.514], [2.836, 3.386, 5.38], [2.194, 7.564, 6.567], [0.854, 8.086, 9.813], [7.838, 1.337, 8.157], [1.607, 2.001, 9.045], [8.709, 6.001, 10.177], [4.456, 1.588, 6.15], [9.126, 9.444, 9.692], [3.987, 7.152, 15.072], [10.127, 0.513, 13.286], [5.052, 5.463, 9.544], [3.874, 10.286, 9.089], [2.629, 0.766, 8.827], [10.085, 3.56, 13.274], [0.028, 6.51, 5.419], [9.196, 10.138, 12.27], [10.154, 7.907, 7.572], [9.086, 5.912, 11.787], [5.563, 3.87, 5.145], [4.366, 4.037, 7.444], [1.918, 2.22, 12.08], [4.326, 9.26, 6.199], [7.028, 4.199, 5.847], [9.504, 5.061, 9.063], [8.037, 6.486, 12.839], [3.38, 8.829, 8.563], [7.637, 2.713, 6.055], [5.188, 9.23, 12.971], [5.049, 7.785, 10.756], [1.472, 2.885, 6.116], [2.699, 6.388, 10.79], [6.878, 9.652, 10.982], [5.347, 9.273, 11.4], [0.607, 7.782, 6.249], [1.113, 6.596, 10.431], [0.201, 0.11, 6.37], [8.358, 10.243, 10.896], [9.519, 2.053, 13.51], [1.05, 3.521, 12.561], [10.21, 10.167, 14.634], [4.309, 10.281, 10.64], [1.792, 2.91, 7.707], [9.182, 0.542, 6.059], [4.39, 6.307, 10.807], [8.868, 2.03, 9.252], [9.522, 5.233, 7.468], [9.061, 4.281, 12.203], [2.123, 2.519, 10.503], [10.381, 8.952, 8.804], [7.81, 1.194, 6.555], [5.103, 0.162, 6.592], [3.623, 8.076, 7.138], [10.487, 1.827, 9.227], [8.31, 1.359, 10.618], [5.194, 0.178, 8.199], [0.514, 9.245, 5.535], [6.644, 5.122, 7.142], [0.252, 3.848, 5.643], [9.777, 5.136, 5.881], [3.552, 2.4, 14.532], [10.324, 4.557, 14.518], [8.309, 4.967, 5.159], [1.879, 6.721, 18.924], [5.464, 8.483, 22.03], [5.466, 5.764, 21.846], [1.968, 7.018, 23.427], [1.967, 5.765, 21.846], [5.31, 0.008, 18.362], [8.729, 8.51, 19.41], [5.462, 1.763, 23.419], [10.132, 8.956, 17.732], [3.712, 0.47, 23.784], [1.846, 0.386, 18.596], [7.213, 9.601, 22.316], [0.215, 4.356, 22.333], [1.962, 3.238, 22.037], [1.926, 9.138, 19.269], [7.211, 2.91, 23.853], [8.961, 1.763, 23.421], [8.964, 3.241, 22.04], [7.873, 3.617, 15.415], [3.486, 6.835, 16.915], [7.108, 4.343, 20.18], [7.213, 8.165, 23.849], [1.958, 0.515, 21.832], [8.968, 5.769, 21.852], [8.961, 0.516, 21.832], [1.966, 8.485, 22.029], [0.101, 9.391, 20.201], [0.212, 2.91, 23.855], [5.462, 0.512, 21.831], [4.497, 5.058, 17.451], [3.714, 4.353, 22.326], [2.035, 4.969, 19.721], [1.767, 5.896, 16.277], [5.58, 8.964, 19.423], [3.716, 8.167, 23.848], [0.355, 7.032, 17.393], [8.831, 4.756, 19.134], [1.015, 3.892, 16.468], [7.304, 9.806, 20.235], [7.146, 5.193, 17.781], [5.465, 7.017, 23.428], [9.887, 7.398, 15.688], [3.698, 9.235, 20.215], [3.941, 4.642, 20.163], [7.211, 0.468, 23.788], [3.718, 5.722, 23.8], [4.768, 7.382, 18.426], [6.948, 7.227, 19.834], [6.296, 5.443, 14.867], [3.715, 9.601, 22.312], [7.607, 8.837, 17.794], [9.568, 6.705, 19.013], [7.215, 5.722, 23.806], [1.827, 3.662, 18.236], [8.965, 8.488, 22.038], [8.826, 2.735, 18.678], [5.908, 4.113, 16.375], [5.465, 3.237, 22.034], [0.222, 5.722, 23.809], [1.961, 1.763, 23.42], [2.19, 8.434, 17.256], [5.733, 5.709, 19.347], [8.489, 2.272, 16.708], [0.573, 5.361, 9.495], [0.216, 9.603, 22.314], [0.21, 0.468, 23.789], [8.967, 7.02, 23.434], [8.708, 9.118, 16.099], [7.214, 4.355, 22.331], [0.144, 4.308, 20.207], [3.712, 2.911, 23.849], [0.219, 8.166, 23.848], [6.445, 3.922, 12.963], [5.573, 0.284, 16.097], [0.015, 2.177, 16.448], [8.008, 0.507, 16.03], [2.266, 5.714, 13.765], [0.348, 1.713, 19.818], [1.475, 0.106, 16.267], [7.33, 8.09, 15.154], [3.398, 0.99, 15.235], [2.496, 3.528, 15.064], [6.426, 1.765, 19.719], [5.069, 2.958, 14.767], [5.819, 7.323, 13.833], [8.466, 5.806, 15.318], [6.42, 2.42, 17.3], [4.761, 5.656, 12.245], [9.896, 5.009, 17.204]]}, "structure_after_r2SCAN": {"cell_angstrom": [10.5, 10.5, 29.0], "elements": "Si O O Si O O O O O O O O O O Si O O O O Si O Si O Si O O O Si O O Si O Si Si O O O O O Si O O Si Si Si Si Si O O O O O O Si Si O O O Si Si Si Si O O O O O O Si Si O O O O O Hf O O Hf Hf O O O Hf Hf O Hf O Hf O O Hf O O O O O O O O O O Hf Hf O Hf O Hf Hf Hf O O Hf O O O O O O O O Hf O O O O O O Hf O O Hf O Hf Hf O Hf O Hf Hf Hf O O O Sr Sr O O Sr Sr Sr O O O Sr O Ho Ho O O O", "tags": "01100000110010110111111101010010011001101110101111100110110000110000011012222112121222122211122222122121112111112111221112112121122211112221212211111111111111111", "positions_angstrom": [[5.218, 5.362, 7.91], [0.258, 6.467, 11.781], [8.779, 3.648, 9.271], [4.324, 3.213, 6.021], [1.137, 1.319, 5.837], [6.629, 0.207, 6.04], [0.399, 10.289, 7.991], [4.559, 6.758, 7.351], [3.458, 2.338, 12.711], [1.175, 0.899, 12.35], [2.836, 3.386, 5.38], [2.194, 7.564, 6.567], [0.882, 8.112, 9.793], [7.838, 1.337, 8.157], [1.619, 1.987, 9.025], [8.763, 6.041, 10.123], [4.456, 1.588, 6.15], [9.109, 9.442, 9.649], [4.134, 7.21, 14.895], [10.25, 0.538, 13.153], [5.097, 5.492, 9.531], [3.876, 10.284, 9.094], [2.625, 0.742, 8.792], [10.192, 3.591, 13.173], [0.028, 6.51, 5.419], [9.27, 10.155, 12.184], [10.154, 7.907, 7.572], [9.158, 5.935, 11.731], [5.563, 3.87, 5.145], [4.366, 4.037, 7.444], [2.021, 2.25, 11.979], [4.326, 9.26, 6.199], [7.028, 4.199, 5.847], [9.548, 5.068, 9.056], [8.087, 6.499, 12.746], [3.38, 8.829, 8.563], [7.637, 2.713, 6.055], [5.318, 9.328, 12.983], [5.084, 7.812, 10.805], [1.472, 2.885, 6.116], [2.748, 6.422, 10.722], [6.89, 9.692, 10.922], [5.38, 9.322, 11.411], [0.607, 7.782, 6.249], [1.16, 6.617, 10.39], [0.201, 0.11, 6.37], [8.373, 10.26, 10.859], [9.643, 2.07, 13.376], [1.154, 3.545, 12.453], [10.387, 10.16, 14.467], [4.305, 10.286, 10.641], [1.792, 2.91, 7.707], [9.182, 0.542, 6.059], [4.431, 6.329, 10.798], [8.882, 2.041, 9.245], [9.522, 5.233, 7.468], [9.17, 4.302, 12.09], [2.212, 2.566, 10.405], [10.381, 8.952, 8.804], [7.81, 1.194, 6.555], [5.103, 0.162, 6.592], [3.623, 8.076, 7.138], [10.502, 1.82, 9.23], [8.311, 1.379, 10.599], [5.194, 0.178, 8.199], [0.514, 9.245, 5.535], [6.644, 5.122, 7.142], [0.252, 3.848, 5.643], [9.777, 5.136, 5.881], [3.69, 2.43, 14.366], [10.437, 4.616, 14.384], [8.309, 4.967, 5.159], [2.058, 6.769, 18.694], [5.639, 8.574, 21.777], [5.64, 5.855, 21.593], [2.142, 7.11, 23.174], [2.141, 5.856, 21.593], [5.473, 0.072, 18.134], [8.91, 8.583, 19.195], [5.637, 1.854, 23.166], [10.309, 9.022, 17.477], [3.887, 0.561, 23.531], [2.035, 0.434, 18.384], [7.388, 9.692, 22.063], [0.389, 4.447, 22.08], [2.136, 3.329, 21.784], [2.107, 9.186, 19.055], [7.385, 3.001, 23.6], [9.136, 1.854, 23.169], [9.138, 3.332, 21.788], [8.011, 3.639, 15.17], [3.648, 6.88, 16.737], [7.28, 4.425, 19.917], [7.388, 8.256, 23.597], [2.132, 0.606, 21.58], [9.143, 5.86, 21.599], [9.135, 0.607, 21.58], [2.141, 8.576, 21.776], [0.267, 9.47, 19.948], [0.386, 3.001, 23.602], [5.637, 0.603, 21.579], [4.642, 5.098, 17.264], [3.888, 4.444, 22.073], [2.212, 5.024, 19.492], [1.937, 5.928, 16.078], [5.762, 9.034, 19.195], [3.89, 8.258, 23.595], [0.519, 7.098, 17.163], [9.025, 4.81, 18.906], [1.153, 3.928, 16.287], [7.482, 9.895, 19.986], [7.333, 5.267, 17.493], [5.64, 7.108, 23.176], [10.031, 7.418, 15.464], [3.876, 9.294, 19.971], [4.119, 4.73, 19.924], [7.385, 0.56, 23.536], [3.892, 5.813, 23.548], [4.965, 7.453, 18.185], [7.134, 7.301, 19.601], [6.402, 5.464, 14.707], [3.89, 9.692, 22.059], [7.778, 8.937, 17.583], [9.734, 6.78, 18.775], [7.39, 5.813, 23.553], [1.987, 3.688, 18.031], [9.14, 8.579, 21.785], [9.0, 2.796, 18.417], [6.042, 4.145, 16.205], [5.639, 3.328, 21.781], [0.397, 5.813, 23.556], [2.135, 1.854, 23.167], [2.369, 8.487, 17.044], [5.91, 5.787, 19.135], [8.62, 2.281, 16.453], [0.625, 5.382, 9.448], [0.39, 9.694, 22.061], [0.384, 0.559, 23.536], [9.142, 7.111, 23.181], [8.866, 9.148, 15.885], [7.388, 4.446, 22.078], [0.309, 4.385, 19.958], [3.886, 3.002, 23.597], [0.394, 8.257, 23.595], [6.591, 3.931, 12.853], [5.713, 0.296, 15.861], [0.16, 2.216, 16.208], [8.148, 0.532, 15.723], [2.391, 5.766, 13.637], [0.525, 1.766, 19.585], [1.628, 0.144, 16.081], [7.464, 8.058, 15.024], [3.537, 1.017, 15.051], [2.636, 3.559, 14.882], [6.583, 1.834, 19.488], [5.207, 2.977, 14.59], [5.961, 7.332, 13.711], [8.555, 5.841, 15.268], [6.594, 2.442, 17.078], [4.782, 5.652, 12.21], [10.064, 5.074, 17.003]]}, "notes_on_the_results": {"known_limit": "Where our DFT code holds a lanthanide's 4f shell in the core, it uses pslibrary's PAW files with an added f projector. That projector was set by agreement with VASP, so a repeat in VASP isn't wholly independent. "}, "run_times": ["melt and quench of 2 cells with the learned potential PET-MAD, 64 runs (161 atoms): 2,515 to 6,656 s each on 4 vCPUs (AMD EPYC, Intel Xeon).", "r²SCAN relaxation in our DFT code, 128 runs (161 atoms): 128 to 1,848 s each on 16 vCPUs (AMD EPYC, Intel Xeon).", "HSE06 single point in our DFT code, 4 runs (161 atoms): 502 to 836 s each on 16 vCPUs (AMD EPYC, Intel Xeon)."]}